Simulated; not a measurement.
{"formula": "Sr2AuGa4Al3", "space_group": "P-4m2", "property": "optical response and colour of a metal", "method": {"name": "r²SCAN", "program": "dft", "known_error": "In our tests on 21 metals, its reflectance near 633 nm missed the measured one by 4 percentage points in the median, but by 19 to 28 in copper, TiN and AuAl₂, and in an earlier test by 38 in VN."}, "notes": ["The spectrum is that of independent particles, without local fields or spin–orbit coupling. The free electrons' damping isn't calculated, but taken as 0.1 eV. The transitions between bands are smeared by 0.1 eV, and their lifetimes, which would smooth peaks and dips, are left out.", "A reflectance is a flat surface's at normal incidence, and the colour is that of its mirror reflection in daylight. They and ε are means over polarisations. The film is free-standing and has that mean ε, and the sunlight is AM1.5G. The sphere is far smaller than the wavelength, and a value for a range is a mean over photon energy. The dip is the lowest clear local minimum from 390 to 750 nm, and its place is only rough.", "The lowest plasmon is taken as the first energy at which ε₁ rises through zero with an ε₂ under 2, or under 5 if that zero is sharp. The strongest peak of energy loss can lie far higher. Over 8 eV ε₁ often grazes zero, so the plasmon can be many eV wide, and another zero could have counted. Its energy hasn't been tested against measurement."], "structure": {"cell": {"a": 4.391, "c": 10.971}, "sites": [["Sr", "2g", 0, 0.5, 0.25], ["Au", "1a", 0, 0, 0], ["Ga", "1c", 0.5, 0.5, 0.5], ["Ga", "1d", 0, 0, 0.5], ["Ga", "2g", 0, 0.5, 0.8653], ["Al", "1b", 0.5, 0.5, 0], ["Al", "2g", 0, 0.5, 0.6314]], "relaxed_in": "r²SCAN", "starting_structure": "a calculated one from the Alexandria database"}, "values": {"unscreened_plasma_energy_of_free_electrons_eV": 4.73, "least_unscreened_plasma_energy_over_polarisations_eV": 3.25, "polarisation_of_plasmon_and_onset": "across c", "lowest_plasmon_eV": 12.97, "interband_onset_eV": null, "reflectance_percent": {"450 nm": 59, "550 nm": 57, "633 nm": 52, "650 nm": 53}, "permittivity_at_633_nm": {"ε1": 2.5, "ε2": 21}, "dip_in_reflectance": {"wavelength_nm": 630, "reflectance_percent": 52}, "interband_ε2": {"0.5 eV": 42, "0.75 eV": 29, "1 eV": 28, "1.25 eV": 20, "1.5 eV": 24, "2 eV": 21, "3 eV": 17, "5 eV": 5.0}, "colour_CIELAB": {"L*": 80, "a*": -3, "b*": -3, "C*": 4}, "sunlight_absorbed_by_an_opaque_piece_percent": 39, "daylight_through_a_10_nm_film_percent": 18, "width_of_hyperbolic_range_eV": 0.0, "absorption_of_a_small_sphere_in_water_um2_per_um3": {"400 to 700 nm": 12, "700 to 1350 nm": 5.7}, "mean_interband_ε2_from_800_to_2500_nm": 27}, "ground_state": {"method": "r²SCAN", "program": "dft", "energy_above_hull_meV_per_atom": 67, "magnetic_order": "none"}, "notes_on_the_results": {"notes": ["The free electrons' plasma energy is 4.73 eV (5.3 across c and 3.2 along c). The plasmon is given for light polarised across c, where the crystal conducts best. That polarisation's ε₁ first rises through zero at 1.89 eV, but with an ε₂ of 19 that is too damped to count as a plasmon. The lowest zero that is sharp, or has little loss, is the plasmon at 12.97 eV.", "Up to 8 eV, the mean ε₂ of the transitions between bands has a local peak of 25 at 2.3 eV. For light polarised across c, the ε₂ of the transitions between bands is already over 1 at 0.3 eV, the lowest energy that is looked at, so no onset is given. A clear window, in which it stays under 1 just above the plasmon, is looked for only where the plasmon lies under 5 eV.", "The absorption of a small sphere of it in water has no strong, clear peak between 0.5 and 5 eV, but rises to 102 μm² per μm³ by 5 eV. The sphere's plasmon needs ε₁ near −3.5 and a small ε₂.", "From 1.25 eV to 1.89 eV, ε₁ is negative for one polarisation and positive for another, and that is the widest of several such stretches. But to count as hyperbolic it has to be larger in size than ε₂ in both, and no such range is 0.05 eV wide. Within that stretch it comes nearest at 1.64 eV, where ε is −5.8 + 23i across c and 8.8 + 23i along c."]}, "run_times": {"this_property": ["r²SCAN single point with independent-particle optics (10 atoms, 294 k-points, 147-point k-mesh for the optics, 122 bands, k·p interpolation between the k-points): 78 s on 4 vCPUs (AMD EPYC)."]}}